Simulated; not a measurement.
{"material": "amorphous Ta₀.₆Zr₀.₄O₂.₃ on 4H-SiC", "family": "amorphous insulators on GaN and silicon carbide", "design": {"channel": "4H-SiC", "host": "Ta", "guest": "Zr", "share": 0.4, "nitrogen": 0}, "what": "one periodic stack of amorphous Ta₀.₆Zr₀.₄O₂.₃ and 4H-SiC(0001), with two interfaces", "formula": "Ta18Zr12C120H24O81Si120", "method": "Quenched from the melt with the learned potential PET-MAD, and partly relaxed in r²SCAN with the channel's inner planes held. The barriers use this stack's line-up, HSE06 edges for the channel, and dielectric-dependent PBE0 edges for the vibrating glass. The channel is two mirrored halves, whose backs are capped with hydrogen and face each other across a gap.", "check_against_measurements": {"summary": "Barriers for holes were compared with 18 photoemission values from three groups, mostly of simple oxides on GaN. A change of insulator within one group's values was 0.63 eV off, against 1.03 eV for predicting no change, but among the metal oxides alone it was hardly better than predicting no change. Barriers for electrons failed the same check (1.6 eV off, no better than no change), and oxynitrides, the interface's own dipole and the other properties are unchecked.", "properties": {"barrier for holes": {"bar": "missed, with an error in a change of 0.63 eV, where 0.5 was allowed and predicting no change gives 1.03", "least_change_taken_as_resolved": "0.65 eV"}}, "failed": {"barrier for electrons": "an error in a change of 1.63 eV, against a bar of 0.50 and 1.60 for predicting no change"}}, "known_limit": "Against 12 measured cases on GaN and SiC, ten of this method's conduction edges were within about 0.8 eV, as often high as low. MgO's was about 3 eV too low, and that of an oxide of Al and Ti 1.5 eV too high. So a change in the barrier for electrons between insulators was no better than predicting none.", "caveats": ["By our own rule, a cell is partly crystallised if its cations' strongest Bragg peak is over half a perfect crystal's. Glassy ones have 0.15 to 0.4 of it, and some lie between.", "The hybrid's gaps of these glasses can miss those of real films by about 2 eV either way. Silica's is 9.9 eV against a measured 8.9 (Afanas'ev and Stesmans, 2000), and MgO's barriers on GaN are 2.3 eV for holes and 0.1 for electrons, against a measured 1.2 and 2.8 (Supardan and colleagues, 2019)."], "quench_ps": 13.8, "partly_crystallised": false, "strongest_bragg_peak_of_the_cations": 0.335, "barriers_ev": {"electrons": 0.173, "holes": 2.177}, "r2scan_gap_at_one_k_point_ev": 2.331, "largest_force_left_ev_angstrom": 0.076, "structure_from_learned_potential": {"lattice_angstrom": [[9.228, 5.328, 0.0], [-9.228, 5.328, 0.0], [0.0, 0.0, 46.586]], "sites_fractional": [["Si", 0.9978, 0.5004, 0.5874], ["Si", 0.168, 0.8378, 0.5898], ["Si", 0.9968, 0.0043, 0.5901], ["Si", 0.1635, 0.3352, 0.5877], ["Si", 0.3293, 0.6683, 0.5878], ["Si", 0.3313, 0.174, 0.5888], ["Si", 0.497, 0.5009, 0.5878], ["Si", 0.6565, 0.833, 0.5917], ["Si", 0.4985, 0.0065, 0.5877], ["Si", 0.663, 0.3368, 0.5867], ["Si", 0.8302, 0.6627, 0.5899], ["Si", 0.8266, 0.1692, 0.5887], ["C", 0.1641, 0.6693, 0.5748], ["C", 0.3308, 0.0049, 0.5753], ["C", 0.1628, 0.1683, 0.5748], ["C", 0.3306, 0.5021, 0.5745], ["C", 0.4959, 0.8358, 0.5753], ["C", 0.4974, 0.3362, 0.5737], ["C", 0.6657, 0.6704, 0.5766], ["C", 0.8265, 0.9991, 0.5769], ["C", 0.6637, 0.1701, 0.5735], ["C", 0.8324, 0.501, 0.5742], ["C", 0.9975, 0.8347, 0.5771], ["C", 0.9968, 0.3335, 0.5745], ["Si", 0.1663, 0.6674, 0.5343], ["Si", 0.3327, 0.0009, 0.5346], ["Si", 0.1659, 0.1668, 0.5345], ["Si", 0.3328, 0.5002, 0.5342], ["Si", 0.4997, 0.8338, 0.5346], ["Si", 0.4993, 0.3335, 0.5339], ["Si", 0.667, 0.6681, 0.5352], ["Si", 0.8316, 0.9992, 0.5354], ["Si", 0.6663, 0.1672, 0.5338], ["Si", 0.8333, 0.5002, 0.534], ["Si", 0.9995, 0.8335, 0.5354], ["Si", 0.9992, 0.333, 0.5342], ["C", 0.1667, 0.5, 0.5208], ["C", 0.3333, 0.8333, 0.5208], ["C", 0.1667, 1.0, 0.5208], ["C", 0.3333, 0.3333, 0.5208], ["C", 0.5, 0.6667, 0.5208], ["C", 0.5, 0.1667, 0.5208], ["C", 0.6667, 0.5, 0.5208], ["C", 0.8333, 0.8333, 0.5208], ["C", 0.6667, 1.0, 0.5208], ["C", 0.8333, 0.3333, 0.5208], ["C", 0.0, 0.6667, 0.5208], ["C", 0.0, 0.1667, 0.5208], ["Si", 0.1667, 0.5, 0.4802], ["Si", 0.3333, 0.8333, 0.4802], ["Si", 0.1667, 1.0, 0.4802], ["Si", 0.3333, 0.3333, 0.4802], ["Si", 0.5, 0.6667, 0.4802], ["Si", 0.5, 0.1667, 0.4802], ["Si", 0.6667, 0.5, 0.4802], ["Si", 0.8333, 0.8333, 0.4802], ["Si", 0.6667, 1.0, 0.4802], ["Si", 0.8333, 0.3333, 0.4802], ["Si", 0.0, 0.6667, 0.4802], ["Si", 0.0, 0.1667, 0.4802], ["C", 0.1667, 0.6667, 0.4666], ["C", 0.3333, 0.0, 0.4666], ["C", 0.1667, 0.1667, 0.4666], ["C", 0.3333, 0.5, 0.4666], ["C", 0.5, 0.8333, 0.4666], ["C", 0.5, 0.3333, 0.4666], ["C", 0.6667, 0.6667, 0.4666], ["C", 0.8333, 0.0, 0.4666], ["C", 0.6667, 0.1667, 0.4666], ["C", 0.8333, 0.5, 0.4666], ["C", 0.0, 0.8333, 0.4666], ["C", 0.0, 0.3333, 0.4666], ["Si", 0.1667, 0.6667, 0.4261], ["Si", 0.3333, 0.0, 0.4261], ["Si", 0.1667, 0.1667, 0.4261], ["Si", 0.3333, 0.5, 0.4261], ["Si", 0.5, 0.8333, 0.4261], ["Si", 0.5, 0.3333, 0.4261], ["Si", 0.6667, 0.6667, 0.4261], ["Si", 0.8333, 0.0, 0.4261], ["Si", 0.6667, 0.1667, 0.4261], ["Si", 0.8333, 0.5, 0.4261], ["Si", 0.0, 0.8333, 0.4261], ["Si", 0.0, 0.3333, 0.4261], ["C", 1.0, 0.5, 0.4127], ["C", 0.1667, 0.8333, 0.4127], ["C", 0.0, 0.0, 0.4127], ["C", 0.1667, 0.3333, 0.4127], ["C", 0.3333, 0.6667, 0.4127], ["C", 0.3333, 0.1667, 0.4127], ["C", 0.5, 0.5, 0.4127], ["C", 0.6667, 0.8333, 0.4127], ["C", 0.5, 1.0, 0.4127], ["C", 0.6667, 0.3333, 0.4127], ["C", 0.8333, 0.6667, 0.4127], ["C", 0.8333, 0.1667, 0.4127], ["Si", 1.0, 0.5, 0.3721], ["Si", 0.1667, 0.8333, 0.3721], ["Si", 0.0, 0.0, 0.3721], ["Si", 0.1667, 0.3333, 0.3721], ["Si", 0.3333, 0.6667, 0.3721], ["Si", 0.3333, 0.1667, 0.3721], ["Si", 0.5, 0.5, 0.3721], ["Si", 0.6667, 0.8333, 0.3721], ["Si", 0.5, 1.0, 0.3721], ["Si", 0.6667, 0.3333, 0.3721], ["Si", 0.8333, 0.6667, 0.3721], ["Si", 0.8333, 0.1667, 0.3721], ["C", 0.1667, 0.6667, 0.3585], ["C", 0.3333, 0.0, 0.3585], ["C", 0.1667, 0.1667, 0.3585], ["C", 0.3333, 0.5, 0.3585], ["C", 0.5, 0.8333, 0.3585], ["C", 0.5, 0.3333, 0.3585], ["C", 0.6667, 0.6667, 0.3585], ["C", 0.8333, 0.0, 0.3585], ["C", 0.6667, 0.1667, 0.3585], ["C", 0.8333, 0.5, 0.3585], ["C", 0.0, 0.8333, 0.3585], ["C", 0.0, 0.3333, 0.3585], ["H", 0.1667, 0.6667, 0.3356], ["H", 0.3333, 0.0, 0.3356], ["H", 0.1667, 0.1667, 0.3356], ["H", 0.3333, 0.5, 0.3356], ["H", 0.5, 0.8333, 0.3356], ["H", 0.5, 0.3333, 0.3356], ["H", 0.6667, 0.6667, 0.3356], ["H", 0.8333, 0.0, 0.3356], ["H", 0.6667, 0.1667, 0.3356], ["H", 0.8333, 0.5, 0.3356], ["H", 0.0, 0.8333, 0.3356], ["H", 0.0, 0.3333, 0.3356], ["Si", 0.999, 0.5016, 0.9989], ["Si", 0.1677, 0.8377, 0.9999], ["Si", 0.0024, 0.006, 0.0011], ["Si", 0.1709, 0.3391, 0.0013], ["Si", 0.3364, 0.6677, 0.9985], ["Si", 0.3326, 0.1671, 0.9998], ["Si", 0.5008, 0.5045, 0.9993], ["Si", 0.6687, 0.8382, 0.0012], ["Si", 0.5031, 0.0017, 0.9991], ["Si", 0.6686, 0.3362, 0.9999], ["Si", 0.8342, 0.6733, 0.001], ["Si", 0.839, 0.173, 0.9992], ["C", 0.1679, 0.6689, 0.0115], ["C", 0.3362, 0.0023, 0.0131], ["C", 0.1687, 0.1701, 0.014], ["C", 0.3361, 0.504, 0.014], ["C", 0.5004, 0.835, 0.0131], ["C", 0.5003, 0.3353, 0.0121], ["C", 0.6668, 0.6698, 0.0139], ["C", 0.8357, 0.0052, 0.0137], ["C", 0.6695, 0.1692, 0.0127], ["C", 0.8343, 0.5045, 0.0131], ["C", 0.0022, 0.8384, 0.0139], ["C", 0.0025, 0.3382, 0.0137], ["Si", 0.1669, 0.6667, 0.0532], ["Si", 0.334, 0.0004, 0.0538], ["Si", 0.1671, 0.1671, 0.0543], ["Si", 0.334, 0.5011, 0.0541], ["Si", 0.4997, 0.8334, 0.0538], ["Si", 0.4999, 0.3336, 0.0535], ["Si", 0.6663, 0.6669, 0.0542], ["Si", 0.8338, 0.0011, 0.0542], ["Si", 0.6672, 0.1669, 0.0536], ["Si", 0.8336, 0.5007, 0.0538], ["Si", 0.0005, 0.8342, 0.0543], ["Si", 0.0002, 0.3343, 0.054], ["C", 0.1667, 0.5, 0.0674], ["C", 0.3333, 0.8333, 0.0674], ["C", 0.1667, 1.0, 0.0674], ["C", 0.3333, 0.3333, 0.0674], ["C", 0.5, 0.6667, 0.0674], ["C", 0.5, 0.1667, 0.0674], ["C", 0.6667, 0.5, 0.0674], ["C", 0.8333, 0.8333, 0.0674], ["C", 0.6667, 1.0, 0.0674], ["C", 0.8333, 0.3333, 0.0674], ["C", 0.0, 0.6667, 0.0674], ["C", 0.0, 0.1667, 0.0674], ["Si", 0.1667, 0.5, 0.1081], ["Si", 0.3333, 0.8333, 0.1081], ["Si", 0.1667, 1.0, 0.1081], ["Si", 0.3333, 0.3333, 0.1081], ["Si", 0.5, 0.6667, 0.1081], ["Si", 0.5, 0.1667, 0.1081], ["Si", 0.6667, 0.5, 0.1081], ["Si", 0.8333, 0.8333, 0.1081], ["Si", 0.6667, 1.0, 0.1081], ["Si", 0.8333, 0.3333, 0.1081], ["Si", 0.0, 0.6667, 0.1081], ["Si", 0.0, 0.1667, 0.1081], ["C", 0.1667, 0.6667, 0.1216], ["C", 0.3333, 0.0, 0.1216], ["C", 0.1667, 0.1667, 0.1216], ["C", 0.3333, 0.5, 0.1216], ["C", 0.5, 0.8333, 0.1216], ["C", 0.5, 0.3333, 0.1216], ["C", 0.6667, 0.6667, 0.1216], ["C", 0.8333, 0.0, 0.1216], ["C", 0.6667, 0.1667, 0.1216], ["C", 0.8333, 0.5, 0.1216], ["C", 0.0, 0.8333, 0.1216], ["C", 0.0, 0.3333, 0.1216], ["Si", 0.1667, 0.6667, 0.1622], ["Si", 0.3333, 0.0, 0.1622], ["Si", 0.1667, 0.1667, 0.1622], ["Si", 0.3333, 0.5, 0.1622], ["Si", 0.5, 0.8333, 0.1622], ["Si", 0.5, 0.3333, 0.1622], ["Si", 0.6667, 0.6667, 0.1622], ["Si", 0.8333, 0.0, 0.1622], ["Si", 0.6667, 0.1667, 0.1622], ["Si", 0.8333, 0.5, 0.1622], ["Si", 0.0, 0.8333, 0.1622], ["Si", 0.0, 0.3333, 0.1622], ["C", 1.0, 0.5, 0.1755], ["C", 0.1667, 0.8333, 0.1755], ["C", 0.0, 0.0, 0.1755], ["C", 0.1667, 0.3333, 0.1755], ["C", 0.3333, 0.6667, 0.1755], ["C", 0.3333, 0.1667, 0.1755], ["C", 0.5, 0.5, 0.1755], ["C", 0.6667, 0.8333, 0.1755], ["C", 0.5, 1.0, 0.1755], ["C", 0.6667, 0.3333, 0.1755], ["C", 0.8333, 0.6667, 0.1755], ["C", 0.8333, 0.1667, 0.1755], ["Si", 1.0, 0.5, 0.2162], ["Si", 0.1667, 0.8333, 0.2162], ["Si", 0.0, 0.0, 0.2162], ["Si", 0.1667, 0.3333, 0.2162], ["Si", 0.3333, 0.6667, 0.2162], ["Si", 0.3333, 0.1667, 0.2162], ["Si", 0.5, 0.5, 0.2162], ["Si", 0.6667, 0.8333, 0.2162], ["Si", 0.5, 1.0, 0.2162], ["Si", 0.6667, 0.3333, 0.2162], ["Si", 0.8333, 0.6667, 0.2162], ["Si", 0.8333, 0.1667, 0.2162], ["C", 0.1667, 0.6667, 0.2297], ["C", 0.3333, 0.0, 0.2297], ["C", 0.1667, 0.1667, 0.2297], ["C", 0.3333, 0.5, 0.2297], ["C", 0.5, 0.8333, 0.2297], ["C", 0.5, 0.3333, 0.2297], ["C", 0.6667, 0.6667, 0.2297], ["C", 0.8333, 0.0, 0.2297], ["C", 0.6667, 0.1667, 0.2297], ["C", 0.8333, 0.5, 0.2297], ["C", 0.0, 0.8333, 0.2297], ["C", 0.0, 0.3333, 0.2297], ["H", 0.1667, 0.6667, 0.2527], ["H", 0.3333, 0.0, 0.2527], ["H", 0.1667, 0.1667, 0.2527], ["H", 0.3333, 0.5, 0.2527], ["H", 0.5, 0.8333, 0.2527], ["H", 0.5, 0.3333, 0.2527], ["H", 0.6667, 0.6667, 0.2527], ["H", 0.8333, 0.0, 0.2527], ["H", 0.6667, 0.1667, 0.2527], ["H", 0.8333, 0.5, 0.2527], ["H", 0.0, 0.8333, 0.2527], ["H", 0.0, 0.3333, 0.2527], ["O", 0.2199, 0.8952, 0.7732], ["Ta", 0.1966, 0.0022, 0.9372], ["O", 0.5084, 0.4513, 0.903], ["O", 0.3527, 0.7517, 0.7357], ["O", 0.6209, 0.0133, 0.8792], ["Zr", 0.9872, 0.962, 0.8814], ["O", 0.5958, 0.6982, 0.7452], ["O", 0.164, 0.8554, 0.9649], ["Zr", 0.8272, 0.1711, 0.8817], ["O", 0.5721, 0.4396, 0.8505], ["O", 0.4446, 0.607, 0.8575], ["O", 0.8689, 0.3294, 0.7283], ["Zr", 0.107, 0.1548, 0.6583], ["O", 0.0078, 0.5946, 0.752], ["Ta", 0.9295, 0.9817, 0.733], ["O", 0.3172, 0.0542, 0.8218], ["O", 0.8065, 0.7894, 0.87], ["Ta", 0.3738, 0.4269, 0.8754], ["Ta", 0.1774, 0.8605, 0.8332], ["O", 0.8635, 0.9374, 0.772], ["O", 0.3355, 0.5859, 0.6714], ["O", 0.7586, 0.0172, 0.7282], ["O", 0.8643, 0.0156, 0.9143], ["Ta", 0.4798, 0.7741, 0.6587], ["O", 0.1252, 0.0748, 0.7447], ["O", 0.5238, 0.2281, 0.6684], ["Zr", 0.7149, 0.5807, 0.8838], ["O", 0.3493, 0.8462, 0.8454], ["O", 0.1736, 0.8421, 0.7102], ["O", 0.4029, 0.2853, 0.7931], ["O", 0.6718, 0.6976, 0.9183], ["Zr", 0.8574, 0.2063, 0.6957], ["O", 0.1032, 0.6548, 0.8228], ["Ta", 0.923, 0.4939, 0.8311], ["O", 0.312, 0.1484, 0.9646], ["O", 0.8444, 0.1736, 0.7979], ["Zr", 0.5115, 0.8271, 0.8566], ["O", 0.2009, 0.0392, 0.6709], ["O", 0.094, 0.6116, 0.6697], ["O", 0.125, 0.8876, 0.8687], ["Zr", 0.4375, 0.6004, 0.9328], ["O", 0.3216, 0.66, 0.6232], ["Ta", 0.4647, 0.3571, 0.6528], ["O", 0.9604, 0.3193, 0.9132], ["Zr", 0.2019, 0.0873, 0.7848], ["O", 0.6839, 0.8482, 0.9658], ["O", 0.469, 0.7829, 0.9084], ["O", 0.0949, 0.1723, 0.8015], ["Ta", 0.1844, 0.764, 0.7438], ["O", 0.5077, 0.9966, 0.9641], ["O", 0.8598, 0.1879, 0.9641], ["O", 0.4992, 0.5153, 0.9646], ["O", 0.5558, 0.9379, 0.7704], ["O", 0.0526, 0.3255, 0.6723], ["O", 0.9778, 0.4885, 0.9638], ["Ta", 0.6513, 0.1803, 0.6476], ["O", 0.8935, 0.3327, 0.8528], ["O", 0.5123, 0.0255, 0.6225], ["Zr", 0.0353, 0.2111, 0.9372], ["O", 0.3375, 0.9969, 0.9148], ["O", 0.0039, 0.0254, 0.6247], ["O", 0.6586, 0.2287, 0.768], ["O", 0.0064, 0.5027, 0.6229], ["O", 0.2981, 0.3154, 0.6715], ["Ta", 0.5644, 0.8422, 0.7353], ["Ta", 0.4585, 0.2618, 0.8288], ["O", 0.8075, 0.1778, 0.6229], ["O", 0.4921, 0.4933, 0.6224], ["O", 0.8264, 0.4607, 0.7968], ["O", 0.1504, 0.1306, 0.9139], ["O", 0.0017, 0.0138, 0.9649], ["O", 0.8214, 0.3439, 0.6668], ["O", 0.8039, 0.5453, 0.6908], ["Ta", 0.806, 0.4185, 0.7551], ["O", 0.655, 0.3393, 0.6219], ["Ta", 0.161, 0.4952, 0.6504], ["O", 0.1736, 0.3376, 0.9663], ["Ta", 0.895, 0.5639, 0.6565], ["O", 0.6904, 0.1926, 0.9168], ["O", 0.9346, 0.0897, 0.8577], ["Ta", 0.1851, 0.8633, 0.6664], ["O", 0.9845, 0.7679, 0.665], ["O", 0.5639, 0.5217, 0.6773], ["O", 0.9733, 0.0907, 0.6953], ["O", 0.8698, 0.8029, 0.7181], ["Ta", 0.8207, 0.833, 0.9409], ["Ta", 0.6489, 0.0955, 0.7966], ["O", 0.8626, 0.5822, 0.8554], ["O", 0.6553, 0.9399, 0.8245], ["Zr", 0.681, 0.6141, 0.7115], ["O", 0.3338, 0.1992, 0.6233], ["O", 0.6849, 0.481, 0.7421], ["O", 0.2691, 0.4488, 0.9059], ["O", 0.8069, 0.5, 0.9121], ["O", 0.5954, 0.1947, 0.8256], ["O", 0.1592, 0.3443, 0.6232], ["O", 0.9949, 0.8565, 0.9205], ["O", 0.3756, 0.8623, 0.6684], ["O", 0.0423, 0.9125, 0.8147], ["O", 0.6201, 0.8211, 0.6269], ["Zr", 0.5153, 0.9829, 0.9216], ["Zr", 0.9004, 0.0205, 0.8114], ["O", 0.8357, 0.7006, 0.9662], ["O", 0.682, 0.3395, 0.9647], ["O", 0.5783, 0.7906, 0.6937], ["O", 0.8246, 0.6274, 0.6242], ["O", 0.1865, 0.845, 0.6246], ["Ta", 0.8241, 0.3725, 0.9365], ["O", 0.3474, 0.6622, 0.9636], ["O", 0.6718, 0.0651, 0.676], ["O", 0.3013, 0.2501, 0.8545]]}, "structure_after_r2scan": {"lattice_angstrom": [[9.228, 5.328, 0.0], [-9.228, 5.328, 0.0], [0.0, 0.0, 46.586]], "sites_fractional": [["Si", 0.9982, 0.4966, 0.587], ["Si", 0.1677, 0.8339, 0.5897], ["Si", 0.9973, 0.0008, 0.5898], ["Si", 0.1642, 0.3317, 0.5869], ["Si", 0.3294, 0.6646, 0.5875], ["Si", 0.3306, 0.1696, 0.5887], ["Si", 0.4976, 0.4975, 0.5879], ["Si", 0.6576, 0.8295, 0.5909], ["Si", 0.4986, 0.0024, 0.5873], ["Si", 0.6633, 0.3331, 0.5868], ["Si", 0.8314, 0.6591, 0.5899], ["Si", 0.8273, 0.1658, 0.588], ["C", 0.1641, 0.6663, 0.5749], ["C", 0.3308, 0.0014, 0.5754], ["C", 0.1633, 0.165, 0.5746], ["C", 0.3318, 0.4994, 0.5744], ["C", 0.4961, 0.8325, 0.5752], ["C", 0.4975, 0.3327, 0.574], ["C", 0.6665, 0.6668, 0.5767], ["C", 0.8275, 0.9963, 0.5766], ["C", 0.6637, 0.1672, 0.5734], ["C", 0.8324, 0.4974, 0.5742], ["C", 0.9977, 0.8316, 0.5771], ["C", 0.9974, 0.3305, 0.5743], ["Si", 0.1663, 0.6669, 0.5343], ["Si", 0.3327, 0.0004, 0.5346], ["Si", 0.166, 0.1662, 0.5343], ["Si", 0.3332, 0.4998, 0.5341], ["Si", 0.4996, 0.8332, 0.5344], ["Si", 0.4993, 0.3328, 0.534], ["Si", 0.6672, 0.6673, 0.5351], ["Si", 0.8318, 0.9986, 0.5351], ["Si", 0.6661, 0.1669, 0.5337], ["Si", 0.8332, 0.4995, 0.534], ["Si", 0.9994, 0.8329, 0.5353], ["Si", 0.9993, 0.3325, 0.534], ["C", 0.1667, 0.5, 0.5208], ["C", 0.3333, 0.8333, 0.5208], ["C", 0.1667, 1.0, 0.5208], ["C", 0.3333, 0.3333, 0.5208], ["C", 0.5, 0.6667, 0.5208], ["C", 0.5, 0.1667, 0.5208], ["C", 0.6667, 0.5, 0.5208], ["C", 0.8333, 0.8333, 0.5208], ["C", 0.6667, 1.0, 0.5208], ["C", 0.8333, 0.3333, 0.5208], ["C", 0.0, 0.6667, 0.5208], ["C", 0.0, 0.1667, 0.5208], ["Si", 0.1667, 0.5, 0.4802], ["Si", 0.3333, 0.8333, 0.4802], ["Si", 0.1667, 1.0, 0.4802], ["Si", 0.3333, 0.3333, 0.4802], ["Si", 0.5, 0.6667, 0.4802], ["Si", 0.5, 0.1667, 0.4802], ["Si", 0.6667, 0.5, 0.4802], ["Si", 0.8333, 0.8333, 0.4802], ["Si", 0.6667, 1.0, 0.4802], ["Si", 0.8333, 0.3333, 0.4802], ["Si", 0.0, 0.6667, 0.4802], ["Si", 0.0, 0.1667, 0.4802], ["C", 0.1667, 0.6667, 0.4666], ["C", 0.3333, 0.0, 0.4666], ["C", 0.1667, 0.1667, 0.4666], ["C", 0.3333, 0.5, 0.4666], ["C", 0.5, 0.8333, 0.4666], ["C", 0.5, 0.3333, 0.4666], ["C", 0.6667, 0.6667, 0.4666], ["C", 0.8333, 0.0, 0.4666], ["C", 0.6667, 0.1667, 0.4666], ["C", 0.8333, 0.5, 0.4666], ["C", 0.0, 0.8333, 0.4666], ["C", 0.0, 0.3333, 0.4666], ["Si", 0.1667, 0.6667, 0.4261], ["Si", 0.3333, 0.0, 0.4261], ["Si", 0.1667, 0.1667, 0.4261], ["Si", 0.3333, 0.5, 0.4261], ["Si", 0.5, 0.8333, 0.4261], ["Si", 0.5, 0.3333, 0.4261], ["Si", 0.6667, 0.6667, 0.4261], ["Si", 0.8333, 0.0, 0.4261], ["Si", 0.6667, 0.1667, 0.4261], ["Si", 0.8333, 0.5, 0.4261], ["Si", 0.0, 0.8333, 0.4261], ["Si", 0.0, 0.3333, 0.4261], ["C", 1.0, 0.5, 0.4127], ["C", 0.1667, 0.8333, 0.4127], ["C", 0.0, 0.0, 0.4127], ["C", 0.1667, 0.3333, 0.4127], ["C", 0.3333, 0.6667, 0.4127], ["C", 0.3333, 0.1667, 0.4127], ["C", 0.5, 0.5, 0.4127], ["C", 0.6667, 0.8333, 0.4127], ["C", 0.5, 1.0, 0.4127], ["C", 0.6667, 0.3333, 0.4127], ["C", 0.8333, 0.6667, 0.4127], ["C", 0.8333, 0.1667, 0.4127], ["Si", 1.0, 0.5, 0.3721], ["Si", 0.1667, 0.8333, 0.3721], ["Si", 0.0, 0.0, 0.3721], ["Si", 0.1667, 0.3333, 0.3721], ["Si", 0.3333, 0.6667, 0.3721], ["Si", 0.3333, 0.1667, 0.3721], ["Si", 0.5, 0.5, 0.3721], ["Si", 0.6667, 0.8333, 0.3721], ["Si", 0.5, 1.0, 0.3721], ["Si", 0.6667, 0.3333, 0.3721], ["Si", 0.8333, 0.6667, 0.3721], ["Si", 0.8333, 0.1667, 0.3721], ["C", 0.1667, 0.6667, 0.3585], ["C", 0.3333, 0.0, 0.3585], ["C", 0.1667, 0.1667, 0.3585], ["C", 0.3333, 0.5, 0.3585], ["C", 0.5, 0.8333, 0.3585], ["C", 0.5, 0.3333, 0.3585], ["C", 0.6667, 0.6667, 0.3585], ["C", 0.8333, 0.0, 0.3585], ["C", 0.6667, 0.1667, 0.3585], ["C", 0.8333, 0.5, 0.3585], ["C", 0.0, 0.8333, 0.3585], ["C", 0.0, 0.3333, 0.3585], ["H", 0.1667, 0.6667, 0.3356], ["H", 0.3333, 0.0, 0.3356], ["H", 0.1667, 0.1667, 0.3356], ["H", 0.3333, 0.5, 0.3356], ["H", 0.5, 0.8333, 0.3356], ["H", 0.5, 0.3333, 0.3356], ["H", 0.6667, 0.6667, 0.3356], ["H", 0.8333, 0.0, 0.3356], ["H", 0.6667, 0.1667, 0.3356], ["H", 0.8333, 0.5, 0.3356], ["H", 0.0, 0.8333, 0.3356], ["H", 0.0, 0.3333, 0.3356], ["Si", 0.9994, 0.4985, 0.9989], ["Si", 0.1679, 0.8337, 0.0004], ["Si", 0.0033, 0.0031, 0.0008], ["Si", 0.1714, 0.3364, 0.0014], ["Si", 0.3371, 0.6646, 0.9985], ["Si", 0.3327, 0.164, 0.9998], ["Si", 0.5016, 0.5014, 0.9999], ["Si", 0.6697, 0.8359, 0.0009], ["Si", 0.5029, 0.9984, 0.9993], ["Si", 0.6687, 0.3322, 0.9998], ["Si", 0.8346, 0.6702, 0.0011], ["Si", 0.8403, 0.1705, 0.9991], ["C", 0.1683, 0.6657, 0.0116], ["C", 0.3364, 0.9998, 0.0132], ["C", 0.1692, 0.1677, 0.0138], ["C", 0.3364, 0.5013, 0.0141], ["C", 0.5013, 0.8325, 0.0131], ["C", 0.5009, 0.3322, 0.0121], ["C", 0.6675, 0.6679, 0.0139], ["C", 0.8366, 0.0029, 0.0134], ["C", 0.67, 0.1662, 0.0126], ["C", 0.8343, 0.5015, 0.0129], ["C", 0.0027, 0.8357, 0.0139], ["C", 0.0033, 0.3359, 0.0136], ["Si", 0.1669, 0.666, 0.0533], ["Si", 0.3341, 0.0, 0.0538], ["Si", 0.167, 0.1666, 0.0542], ["Si", 0.3339, 0.5006, 0.0541], ["Si", 0.4999, 0.8328, 0.0538], ["Si", 0.4999, 0.3328, 0.0535], ["Si", 0.6663, 0.6667, 0.0542], ["Si", 0.8339, 0.0008, 0.054], ["Si", 0.6673, 0.1662, 0.0536], ["Si", 0.8335, 0.5001, 0.0538], ["Si", 0.0004, 0.834, 0.0543], ["Si", 0.0003, 0.3339, 0.054], ["C", 0.1667, 0.5, 0.0674], ["C", 0.3333, 0.8333, 0.0674], ["C", 0.1667, 1.0, 0.0674], ["C", 0.3333, 0.3333, 0.0674], ["C", 0.5, 0.6667, 0.0674], ["C", 0.5, 0.1667, 0.0674], ["C", 0.6667, 0.5, 0.0674], ["C", 0.8333, 0.8333, 0.0674], ["C", 0.6667, 1.0, 0.0674], ["C", 0.8333, 0.3333, 0.0674], ["C", 0.0, 0.6667, 0.0674], ["C", 0.0, 0.1667, 0.0674], ["Si", 0.1667, 0.5, 0.1081], ["Si", 0.3333, 0.8333, 0.1081], ["Si", 0.1667, 1.0, 0.1081], ["Si", 0.3333, 0.3333, 0.1081], ["Si", 0.5, 0.6667, 0.1081], ["Si", 0.5, 0.1667, 0.1081], ["Si", 0.6667, 0.5, 0.1081], ["Si", 0.8333, 0.8333, 0.1081], ["Si", 0.6667, 1.0, 0.1081], ["Si", 0.8333, 0.3333, 0.1081], ["Si", 0.0, 0.6667, 0.1081], ["Si", 0.0, 0.1667, 0.1081], ["C", 0.1667, 0.6667, 0.1216], ["C", 0.3333, 0.0, 0.1216], ["C", 0.1667, 0.1667, 0.1216], ["C", 0.3333, 0.5, 0.1216], ["C", 0.5, 0.8333, 0.1216], ["C", 0.5, 0.3333, 0.1216], ["C", 0.6667, 0.6667, 0.1216], ["C", 0.8333, 0.0, 0.1216], ["C", 0.6667, 0.1667, 0.1216], ["C", 0.8333, 0.5, 0.1216], ["C", 0.0, 0.8333, 0.1216], ["C", 0.0, 0.3333, 0.1216], ["Si", 0.1667, 0.6667, 0.1622], ["Si", 0.3333, 0.0, 0.1622], ["Si", 0.1667, 0.1667, 0.1622], ["Si", 0.3333, 0.5, 0.1622], ["Si", 0.5, 0.8333, 0.1622], ["Si", 0.5, 0.3333, 0.1622], ["Si", 0.6667, 0.6667, 0.1622], ["Si", 0.8333, 0.0, 0.1622], ["Si", 0.6667, 0.1667, 0.1622], ["Si", 0.8333, 0.5, 0.1622], ["Si", 0.0, 0.8333, 0.1622], ["Si", 0.0, 0.3333, 0.1622], ["C", 1.0, 0.5, 0.1755], ["C", 0.1667, 0.8333, 0.1755], ["C", 0.0, 0.0, 0.1755], ["C", 0.1667, 0.3333, 0.1755], ["C", 0.3333, 0.6667, 0.1755], ["C", 0.3333, 0.1667, 0.1755], ["C", 0.5, 0.5, 0.1755], ["C", 0.6667, 0.8333, 0.1755], ["C", 0.5, 1.0, 0.1755], ["C", 0.6667, 0.3333, 0.1755], ["C", 0.8333, 0.6667, 0.1755], ["C", 0.8333, 0.1667, 0.1755], ["Si", 1.0, 0.5, 0.2162], ["Si", 0.1667, 0.8333, 0.2162], ["Si", 0.0, 0.0, 0.2162], ["Si", 0.1667, 0.3333, 0.2162], ["Si", 0.3333, 0.6667, 0.2162], ["Si", 0.3333, 0.1667, 0.2162], ["Si", 0.5, 0.5, 0.2162], ["Si", 0.6667, 0.8333, 0.2162], ["Si", 0.5, 1.0, 0.2162], ["Si", 0.6667, 0.3333, 0.2162], ["Si", 0.8333, 0.6667, 0.2162], ["Si", 0.8333, 0.1667, 0.2162], ["C", 0.1667, 0.6667, 0.2297], ["C", 0.3333, 0.0, 0.2297], ["C", 0.1667, 0.1667, 0.2297], ["C", 0.3333, 0.5, 0.2297], ["C", 0.5, 0.8333, 0.2297], ["C", 0.5, 0.3333, 0.2297], ["C", 0.6667, 0.6667, 0.2297], ["C", 0.8333, 0.0, 0.2297], ["C", 0.6667, 0.1667, 0.2297], ["C", 0.8333, 0.5, 0.2297], ["C", 0.0, 0.8333, 0.2297], ["C", 0.0, 0.3333, 0.2297], ["H", 0.1667, 0.6667, 0.2527], ["H", 0.3333, 0.0, 0.2527], ["H", 0.1667, 0.1667, 0.2527], ["H", 0.3333, 0.5, 0.2527], ["H", 0.5, 0.8333, 0.2527], ["H", 0.5, 0.3333, 0.2527], ["H", 0.6667, 0.6667, 0.2527], ["H", 0.8333, 0.0, 0.2527], ["H", 0.6667, 0.1667, 0.2527], ["H", 0.8333, 0.5, 0.2527], ["H", 0.0, 0.8333, 0.2527], ["H", 0.0, 0.3333, 0.2527], ["O", 0.2108, 0.8652, 0.7741], ["Ta", 0.1987, 0.9908, 0.9379], ["O", 0.5034, 0.4341, 0.9052], ["O", 0.3504, 0.7251, 0.7372], ["O", 0.6142, 0.9855, 0.8797], ["Zr", 0.9947, 0.9392, 0.8808], ["O", 0.5935, 0.6677, 0.7438], ["O", 0.1644, 0.8447, 0.9653], ["Zr", 0.8223, 0.1372, 0.8833], ["O", 0.5523, 0.4031, 0.8536], ["O", 0.4263, 0.5711, 0.8593], ["O", 0.8727, 0.2968, 0.7285], ["Zr", 0.1187, 0.1443, 0.6575], ["O", 0.008, 0.5657, 0.7511], ["Ta", 0.9295, 0.9581, 0.7325], ["O", 0.3066, 0.0249, 0.8226], ["O", 0.8143, 0.7623, 0.8718], ["Ta", 0.3639, 0.3922, 0.8771], ["Ta", 0.1701, 0.8276, 0.8336], ["O", 0.8652, 0.908, 0.7717], ["O", 0.3388, 0.5715, 0.6701], ["O", 0.7591, 0.9891, 0.7279], ["O", 0.8683, 0.0036, 0.9139], ["Ta", 0.4791, 0.763, 0.6573], ["O", 0.1256, 0.0562, 0.7448], ["O", 0.5281, 0.2179, 0.6686], ["Zr", 0.7095, 0.5524, 0.8854], ["O", 0.3515, 0.8228, 0.8434], ["O", 0.1746, 0.8197, 0.7106], ["O", 0.3997, 0.258, 0.7946], ["O", 0.6705, 0.6837, 0.9187], ["Zr", 0.8624, 0.1843, 0.6943], ["O", 0.0982, 0.6205, 0.8266], ["Ta", 0.9166, 0.4575, 0.8326], ["O", 0.3122, 0.1421, 0.9644], ["O", 0.8401, 0.1369, 0.7988], ["Zr", 0.5047, 0.7963, 0.8574], ["O", 0.2042, 0.0244, 0.6721], ["O", 0.0957, 0.5986, 0.6694], ["O", 0.1264, 0.8548, 0.8697], ["Zr", 0.4284, 0.5793, 0.9334], ["O", 0.3208, 0.6533, 0.6231], ["Ta", 0.4725, 0.3487, 0.6522], ["O", 0.9589, 0.2999, 0.913], ["Zr", 0.2006, 0.0617, 0.7846], ["O", 0.6866, 0.8456, 0.9653], ["O", 0.4605, 0.7583, 0.9083], ["O", 0.0903, 0.1366, 0.8029], ["Ta", 0.1824, 0.7381, 0.7439], ["O", 0.5039, 0.9876, 0.9643], ["O", 0.8629, 0.1865, 0.9637], ["O", 0.4998, 0.5074, 0.9652], ["O", 0.5573, 0.9072, 0.7711], ["O", 0.0597, 0.3101, 0.6722], ["O", 0.9776, 0.4807, 0.9636], ["Ta", 0.6542, 0.1691, 0.6473], ["O", 0.8939, 0.3009, 0.8544], ["O", 0.5128, 0.0188, 0.6223], ["Zr", 0.0498, 0.2068, 0.9364], ["O", 0.3372, 0.9826, 0.9152], ["O", 0.0056, 0.0188, 0.6246], ["O", 0.6594, 0.1951, 0.7681], ["O", 0.0066, 0.4935, 0.6228], ["O", 0.3074, 0.3058, 0.6717], ["Ta", 0.5623, 0.8131, 0.7348], ["Ta", 0.4491, 0.2278, 0.8303], ["O", 0.8086, 0.1719, 0.6223], ["O", 0.4934, 0.4867, 0.6226], ["O", 0.84, 0.4215, 0.7962], ["O", 0.1543, 0.1163, 0.9129], ["O", 0.0053, 0.0092, 0.9645], ["O", 0.828, 0.3283, 0.6666], ["O", 0.8134, 0.5232, 0.6919], ["Ta", 0.8101, 0.3857, 0.7551], ["O", 0.6556, 0.3332, 0.6225], ["Ta", 0.1625, 0.4816, 0.65], ["O", 0.1764, 0.3351, 0.9663], ["Ta", 0.8966, 0.5495, 0.6559], ["O", 0.6883, 0.1664, 0.9176], ["O", 0.929, 0.0567, 0.8577], ["Ta", 0.1839, 0.8473, 0.6664], ["O", 0.9823, 0.751, 0.6657], ["O", 0.5765, 0.5114, 0.6774], ["O", 0.9777, 0.0704, 0.6949], ["O", 0.8734, 0.7788, 0.7186], ["Ta", 0.8193, 0.8231, 0.9405], ["Ta", 0.6454, 0.0632, 0.7971], ["O", 0.8315, 0.5367, 0.8529], ["O", 0.6528, 0.9032, 0.8256], ["Zr", 0.689, 0.5838, 0.7126], ["O", 0.3305, 0.1899, 0.6236], ["O", 0.6866, 0.4478, 0.7433], ["O", 0.2568, 0.4132, 0.9083], ["O", 0.8054, 0.474, 0.9119], ["O", 0.589, 0.1647, 0.826], ["O", 0.1629, 0.3381, 0.6225], ["O", 0.9973, 0.8451, 0.9213], ["O", 0.3744, 0.85, 0.6676], ["O", 0.03, 0.8745, 0.8168], ["O", 0.6218, 0.815, 0.6263], ["Zr", 0.5108, 0.9612, 0.9225], ["Zr", 0.8926, 0.9818, 0.8121], ["O", 0.8352, 0.6939, 0.9663], ["O", 0.6812, 0.3275, 0.9646], ["O", 0.5687, 0.7793, 0.6935], ["O", 0.8279, 0.6205, 0.6243], ["O", 0.184, 0.8369, 0.6247], ["Ta", 0.8249, 0.3496, 0.9377], ["O", 0.3476, 0.6552, 0.9636], ["O", 0.6744, 0.0496, 0.6749], ["O", 0.2892, 0.2141, 0.8564]]}, "definitions": "The barrier for holes is the channel's valence edge less the insulator's, and that for electrons is the insulator's conduction edge less the channel's. By our own rule, the glass's valence edge passes over one filled level for every 20 anions, which in oxides usually puts it 0.2 to 0.7 eV under the highest, and with nitrogen can put it further. Its conduction edge passes over up to as many empty levels that are spread over fewer than ten atoms.", "run_times": ["r²SCAN and HSE06 on the channel's crystal (8 atoms): 8 s on 16 vCPUs (Intel Xeon).", "melt, quench and vibrations of the glass with PET-MAD, 6 runs (99 atoms): 1,758 to 2,033 s each on 4 vCPUs (AMD EPYC).", "r²SCAN relaxation of the glass in the DFT code, 6 runs (99 atoms): 160 to 727 s each on 16 vCPUs (AMD EPYC, Intel Xeon).", "levels of the glass in the DFT code, once with HSE06 and twice with dielectric-dependent PBE0, 6 runs (99 atoms): 276 to 419 s each on 16 vCPUs (AMD EPYC, Intel Xeon).", "melt and quench of the insulator on the channel with PET-MAD, 10 runs (279 atoms): 811 to 1,523 s each on 16 vCPUs (AMD EPYC).", "r²SCAN relaxation of the stack in the DFT code, 10 runs (375 atoms): 249 to 514 s each on 16 vCPUs (Intel Xeon)."]}